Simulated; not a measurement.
{"formula": "La4IrPt", "space_group": "C2/m", "property": "Mössbauer parameters", "of": {"nucleus": "193Ir"}, "method": {"name": "r²SCAN", "program": "dft", "known_error": "These runs use's own PAW data, which differ from the ground state's."}, "notes": ["Spin–orbit coupling is left out, which can move the gradients at and beside Ir and Pt. In our tests it moved some heavy elements' by next to nothing, and Bi's in Bi₂Se₃ by over half."], "values": {"sites": {"Ir": {"isomer_shift_mm_per_s": 3.35, "quadrupole_splitting_mm_per_s": -6.35, "Vzz_1e21_V_per_m2": -37.7, "asymmetry": 0.75, "Vzz_axis": "at 83° to its shortest bond (to La)"}}}, "structure": {"cell": {"a": 11.955, "b": 9.265, "c": 7.46, "beta": 111.73}, "sites": [["La", "4i", 0.0968, 0, 0.7614], ["La", "4i", 0.345, 0, 0.2364], ["La", "8j", 0.128, 0.2887, 0.2458], ["Ir", "4e", 0.25, 0.25, 0], ["Pt", "4i", 0.1963, 0, 0.4679]], "relaxed_in": "r²SCAN", "starting_structure": "a calculated one from the Alexandria database"}, "ground_state": {"method": "r²SCAN", "program": "dft", "energy_above_hull_meV_per_atom": 22, "magnetic_order": "none"}, "notes_on_the_results": {"notes": ["The parameters are for atoms at rest. Velocities are for the γ ray of 73 keV. The splitting has the sign of eQVzz, for the ground level's tabulated quadrupole moment Q of +751 mb (Stone, IAEA, INDC(NDS)-0833, 2021).", "By Löwdin's projections in the DFT code, Ir's d orbitals hold 8.05 electrons, and dxy + dx²−y² − (dxz + dyz)/2 − dz² is −0.05, with z along the axis of Vzz. These counts move charge from anions to cations, so they compare only between sites with like neighbours, and to about 0.03 electron. A positive imbalance makes Vzz more positive, but uneven p orbitals, which aren't counted, often outweigh it.", "The isomer shift is against Ir metal, from the density at the nucleus by a straight line that is fitted to the measured shifts of 7 sites. So few sites make the known error itself unsure, and five of them are complex ions, which we calculated in salts of our own choice."]}, "run_times": {"this_property": ["r²SCAN single point with electric field gradients (12 atoms, 490 k-points): 4.4 min on 4 vCPUs (Intel Xeon).", "r²SCAN single point with electric field gradients on a coarser k-mesh as a check (12 atoms, 252 k-points): 86 s on 4 vCPUs (Intel Xeon).", "r²SCAN single point (12 atoms, 252 k-points): 35 s on 16 vCPUs (AMD EPYC).", "Together these used 33 vCPU-minutes."]}}